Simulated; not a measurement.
{"formula": "Sc2HfCu3", "space_group": "Cmmm", "property": "Bader charges", "method": {"name": "r²SCAN, with Bader's analysis of the density", "program": "our DFT code", "known_error": "In our tests on over 100 crystals, our DFT code's and VASP's mean charges of an element differed by 0.01 e in the median, and by about 0.3 e at most, in perchlorates, where our DFT code's match a calculation with all the electrons."}, "notes": ["Sites are numbered by element in the order of the structure's list, and are given only where an element's atoms differ by 0.05 e or more.", "A Bader charge is not an oxidation state: in a salt it's usually smaller, and in an alloy it also counts how the atoms share the space.", "Our own script averages the atoms' charges, and gives any maximum of the density on a bond between two like atoms of a non-metal or metalloid to those atoms.", "Electrons between the atoms, as in an electride, count as an atom's unless the density has a maximum there.", "The values leave out spin–orbit coupling."], "structure": {"cell": {"a": 4.581, "b": 13.753, "c": 3.217}, "sites": [["Sc", "4i", 0, 0.3311, 0], ["Hf", "2a", 0, 0, 0], ["Cu", "2c", 0.5, 0, 0.5], ["Cu", "4j", 0, 0.1603, 0.5]], "relaxed_in": "r²SCAN", "starting_structure": "a calculated one from the Alexandria database"}, "values": {"mean_charges_e": {"Sc": 1.5, "Hf": 1.36, "Cu": -1.46}, "charges_of_unlike_sites_e": {"Cu1": -1.34, "Cu2": -1.51}, "mean_basin_volumes_Å3": {"Sc": 11.5, "Hf": 15.4, "Cu": 21.0}}, "ground_state": {"method": "r²SCAN", "program": "our DFT code", "energy_above_hull_meV_per_atom": 34, "magnetic_order": "none"}, "run_times": {"this_property": ["Our DFT code, r²SCAN single point with Bader charges (6 atoms, 864 k-points): 30 s on 4 vCPUs (AMD EPYC)."]}}